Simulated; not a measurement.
{"formula": "SrCuHg2F8", "space_group": "P-1", "property": "Bader charges", "method": {"name": "r²SCAN+U (U = 3 eV on Cu), with Bader's analysis of the density", "program": "our DFT code", "known_error": "In our tests on over 100 crystals, our DFT code's and VASP's mean charges of an element differed by 0.01 e in the median, and by about 0.3 e at most, in perchlorates, where our DFT code's match a calculation with all the electrons."}, "notes": ["Sites are numbered by element in the order of the structure's list, and are given only where an element's atoms differ by 0.05 e or more.", "A Bader charge is not an oxidation state: in a salt it's usually smaller, and in an alloy it also counts how the atoms share the space.", "Our own script averages the atoms' charges, and gives any maximum of the density on a bond between two like atoms of a non-metal or metalloid to those atoms.", "The values leave out spin–orbit coupling.", "The remaining notes are on the crystal's structure and ground state.", "In our tests on five chlorides and bromides, the gap in r²SCAN with a U was up to 1.5 eV too narrow. We have tested no fluoride, whose gap may be several eV too narrow.", "r²SCAN+U can choose the wrong magnetic order, or give one to a crystal that really has none."], "caution": "The crystal's structure or ground state is in some doubt; see the notes after the results.", "values": {"mean_charges_e": {"Sr": 1.73, "Cu": 1.42, "Hg": 1.36, "F": -0.73}, "charges_of_unlike_sites_e": {"F1": -0.72, "F2": -0.74, "F3": -0.71, "F4": -0.77}, "mean_basin_volumes_Å3": {"Sr": 16.0, "Cu": 10.7, "Hg": 17.7, "F": 13.7}}, "structure": {"cell": {"a": 3.995, "b": 5.516, "c": 7.837, "alpha": 85.15, "beta": 88.79, "gamma": 86.13}, "sites": [["Sr", "1a", 0, 0, 0], ["Cu", "1b", 0, 0, 0.5], ["Hg", "2i", 0.4794, 0.4749, 0.2618], ["F", "2i", 0.045, 0.3274, 0.7605], ["F", "2i", 0.0688, 0.1651, 0.2843], ["F", "2i", 0.3908, 0.7706, 0.4819], ["F", "2i", 0.5048, 0.7442, 0.9803]], "relaxed_in": "r²SCAN+U (U = 3 eV on Cu)", "starting_structure": "a calculated one from the Alexandria database"}, "ground_state": {"method": "r²SCAN+U", "program": "our DFT code", "energy_above_hull_meV_per_atom": 40, "magnetic_order": "ferromagnetic", "kind_of_order_is_decided_in_this_method": false}, "notes_on_the_results": {"notes": ["The remaining notes are on the crystal's structure and ground state.", "The magnetic order is undecided, since the lowest states are too close to rank with confidence.", "The gap depends on the order: in r²SCAN+U and on the same k-points, another state, with opposed spins and no net moment, has a gap that is 0.09 eV wider."]}, "run_times": {"this_property": ["Our DFT code, r²SCAN+U single point with Bader charges (12 atoms, 240 k-points, spin-polarised): 17 s on 16 vCPUs (AMD EPYC)."]}}